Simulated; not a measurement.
{"formula": "Zn4Si2O7(OH)2·H2O", "space_group": "Imm2", "property": "elastic stiffness", "method": {"name": "r²SCAN, from the stresses under small strains with the atoms relaxed, at 0 K", "program": "dft", "known_error": "In our tests of r²SCAN on semiconductors and insulators without moments, the bulk modulus was typically 6% from the measured one (167 crystals), and the shear modulus 4%, mostly too high (57)."}, "notes": ["The remaining notes are on the crystal's structure and ground state.", "The gap in r²SCAN is typically 20 to 30% too narrow, by our tests."], "caution": "Some of these results are doubtful; see the notes after them.", "structure": {"cell": {"a": 8.423, "b": 10.719, "c": 5.089}, "sites": [["Zn", "8e", 0.2029, 0.1623, 0], ["H", "4c", 0.3778, 0, 0.1736], ["H", "4c", 0.411, 0, 0.6481], ["Si", "4d", 0, 0.1465, 0.507], ["O", "2a", 0, 0, 0.5937], ["O", "2b", 0, 0.5, 0.0269], ["O", "4c", 0.3042, 0, 0.0276], ["O", "4d", 0, 0.165, 0.191], ["O", "8e", 0.1599, 0.2061, 0.6343]], "relaxed_in": "r²SCAN", "starting_structure": "a measured one from the Crystallography Open Database"}, "values": {"bulk_modulus_GPa": null, "shear_modulus_GPa": null, "young_modulus_GPa": null, "poisson_ratio": null, "elastically_stable": null, "elastic_constants_GPa": null, "density_g_per_cm3": 3.48}, "measured": ["The measured bulk modulus is 74 ± 3 GPa, at room temperature, from the elastic constants, on a single crystal (Li and Bass, Minerals, 2020).", "The measured isotropic shear modulus is 27 ± 2 GPa, at room temperature, from the elastic constants, on a single crystal (Li and Bass, Minerals, 2020).", "The measured isotropic Poisson's ratio is 0.345, at room temperature, by Brillouin spectroscopy, on a single crystal (Li and Bass, 2016).", "The measured longitudinal speed of sound is 5.61 km/s, at room temperature, from the elastic constants, on a single crystal (Li and Bass, Minerals, 2020).", "The measured transverse speed of sound is 2.77 km/s, at room temperature, from the elastic constants, on a single crystal (Li and Bass, Minerals, 2020).", "The measured elastic constants include C₁₁ = 88.2 GPa, C₁₂ = 73.5 GPa, C₁₃ = 43.9 GPa, C₃₃ = 119.7 GPa, C₄₄ = 15.9 GPa and C₆₆ = 25.5 GPa, at room temperature, by Brillouin spectroscopy, on a single crystal (Li and Bass, Minerals, 2020). In this crystal's measurements the axes have been renamed where needed, so that they should be the calculated cell's. The papers may name them otherwise.", "Crystals usually soften as they warm, so a modulus that is measured at room temperature tends to lie below the true one at 0 K.", "Measured: density 3.44 g/cm³ (hemimorphite, single crystal).", "Measured: density 3.5 g/cm³ (hemimorphite).", "Measured: density 3.45 g/cm³ (hemimorphite, specific gravity)."], "ground_state": {"method": "r²SCAN", "program": "dft", "energy_above_hull_meV_per_atom": 14, "magnetic_order": "none"}, "notes_on_the_results": {"notes": ["A strain of about 1% moves atoms by up to 0.19 Å, too far for the stresses to be taken as linear in it, so there are no reliable elastic constants. The crystal is very soft along that motion, or unstable. Atoms of the site H1, counting that element's sites in the structure's order, move furthest, one of them roughly along [10−2], under the strain ε₂ = −1%, ε₅ = +1.5% (x along a and y in the plane of a and b).", "A linear fit to the stresses all the same gives, in GPa, C₁₁ = 116, C₁₂ = 85.8, C₁₃ = 56.2, C₂₂ = 149, C₂₃ = 57.5, C₃₃ = 119, C₄₄ = 16.5, C₅₅ = 27.8, C₆₆ = 22.1 (atoms relaxed under strains of about 1%, x along a and y in the plane of a and b). Hill's mean of those gives a bulk modulus of 85.6 GPa and a shear modulus of 24.5 GPa. These numbers may be far off, and don't count as results."]}, "run_times": {"this_property": ["r²SCAN relaxation in a fixed cell for the elastic constants, 6 runs (20 atoms, 96 k-points): from 15 s (6 steps) to 32 s (9 steps) on 16 vCPUs (AMD EPYC), summing to 2.7 min."]}}